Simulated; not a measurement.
{"material": "amorphous Sn₇₆In₂₄ oxide", "nominal_atomic_percent": {"In": 8.33, "O": 65.28, "Sn": 26.39}, "how_its_cells_were_made": "The learned potential PET-MAD-S 1.6 cooled 6 melts of about 98 atoms (starting temperature 3400 to 4000 K) at 75 to 88 K/ps, with its pressure corrected to DFT's, to 45% of their starting temperature, and then to 300 K in a few ps. VASP, in r²SCAN+rVV10 without spin, then relaxed each glass's atoms and volume at 0 K. Springs kept the hot anions from pairing. So fast a quench leaves more disorder than a real glass has, and the composition may really crystallise or unmix.", "cell": "Number 6 of 6. One cell's values scatter about the glass's.", "atoms_in_the_cell": {"In": 8, "O": 64, "Sn": 26}, "structure": {"method": "A learned potential's quench, last relaxed in r²SCAN+rVV10 by our DFT code.", "cubic_cell_side_angstrom": 10.804, "positions_angstrom": {"In": [[3.68, 9.22, 3.91], [6.18, 1.12, 8.64], [2.17, 5.61, 0.98], [10.46, 5.57, 9.09], [8.51, 7.95, 6.08], [0.69, 6.9, 4.04], [1.54, 10.76, 0.99], [8.9, 1.47, 6.35]], "O": [[6.89, 2.61, 10.02], [5.93, 8.73, 6.09], [5.89, 8.37, 0.76], [7.43, 6.77, 4.69], [3.4, 4.27, 10.48], [1.83, 0.63, 5.85], [7.67, 4.08, 4.13], [9.94, 5.53, 4.52], [4.95, 4.94, 4.77], [2.41, 9.41, 7.5], [2.63, 9.35, 10.5], [2.08, 1.04, 2.86], [5.27, 2.28, 6.0], [7.19, 2.79, 1.69], [4.36, 2.07, 8.47], [0.01, 9.63, 2.02], [1.61, 4.0, 2.43], [1.88, 8.69, 4.6], [8.8, 8.64, 10.7], [3.67, 4.65, 7.67], [8.05, 3.42, 6.75], [4.99, 0.04, 3.88], [4.52, 2.92, 2.82], [6.79, 5.67, 1.78], [9.46, 2.24, 0.07], [8.43, 0.46, 2.33], [2.17, 5.62, 4.78], [5.79, 0.41, 1.05], [1.82, 2.0, 8.3], [9.86, 0.61, 7.95], [5.27, 7.4, 8.59], [2.47, 6.9, 8.55], [7.9, 9.61, 4.78], [8.91, 6.13, 7.32], [7.91, 8.39, 8.05], [10.39, 0.18, 4.79], [10.32, 2.33, 2.94], [0.57, 5.62, 7.08], [3.48, 1.04, 0.34], [3.77, 7.41, 6.17], [7.26, 0.35, 7.08], [3.7, 5.68, 2.43], [10.43, 2.76, 5.58], [3.73, 6.84, 0.17], [2.56, 2.92, 5.14], [10.25, 8.4, 4.99], [0.34, 7.34, 10.08], [5.01, 10.13, 9.07], [8.51, 5.66, 9.95], [10.66, 8.87, 7.65], [9.03, 7.69, 2.62], [0.25, 10.32, 9.95], [6.04, 5.3, 9.83], [0.61, 4.69, 10.71], [7.74, 0.08, 9.72], [9.15, 4.59, 1.71], [10.17, 3.6, 8.31], [1.16, 2.04, 0.1], [6.27, 5.66, 6.86], [4.44, 10.74, 6.47], [7.51, 1.5, 4.76], [5.04, 7.72, 3.52], [0.85, 6.92, 1.99], [3.51, 9.91, 1.96]], "Sn": [[4.44, 8.95, 7.51], [7.42, 4.33, 0.26], [8.33, 2.39, 3.24], [0.97, 1.79, 4.37], [6.37, 3.88, 5.77], [10.73, 1.89, 9.21], [0.84, 9.69, 6.02], [3.39, 1.73, 6.69], [5.51, 6.85, 5.29], [4.22, 1.1, 2.3], [4.6, 9.72, 0.17], [10.23, 7.94, 1.0], [9.19, 9.68, 9.05], [7.2, 6.49, 8.55], [2.5, 5.9, 6.73], [3.29, 4.21, 3.71], [4.14, 5.8, 9.28], [8.35, 5.8, 3.2], [7.63, 1.15, 0.56], [9.34, 9.75, 3.44], [1.44, 8.68, 9.08], [0.01, 3.39, 1.29], [2.99, 2.47, 9.87], [5.14, 6.82, 1.68], [9.79, 4.52, 6.35], [6.26, 10.76, 5.4]]}}, "density": {"method": "The volume that VASP's r²SCAN+rVV10 gave after the learned potential's quench.", "known_error": "It was 4% from the measured density (root mean square) in 45 oxide glasses and dense films.", "g_per_cm3": 6.62}, "thermal_conductivity": {"method": "Calculated by the harmonic theory of Allen and Feldman, in r²SCAN+rVV10 without spin, by our plane-wave PAW DFT code. That relaxed the cell's atoms again at its volume, to 0.003 eV/Å, and found its force constants by perturbation theory, at 500 eV and Γ. They were interpolated to 4×4×4 wavevectors, with the long-ranged forces of the Born charges. A mode's diffusivity sums its couplings to the others by the heat flux, and we gave that sum's delta function a Gaussian's standard deviation of 1.1 meV, which is four spacings of the lower half of the modes. The modes have Bose–Einstein statistics, and the structure is frozen at every temperature. Anharmonicity, the long free paths of sound waves, any electrons' heat and a film's interfaces are left out.", "known_error": "It usually reads low, and it failed its check on films. For about 55 bulk oxide glasses at room temperature, it gave a median 0.8 of the measured value, and 0.65 to 1.1 for eight in ten. About a quarter of those were measured as diffusivities, which we multiplied by our own heat capacities. For 19 oxide and nitride films the median was 0.8 too, but that range was 0.5 to 1.6, and it predicted the changes between one laboratory's films no better than assuming none. In–Zn and In–Ga–Zn oxides read 0.45 to 0.75, and no oxide of Hf or Zr could be checked. Other temperatures are nearly unchecked, and the cold values can be much lower still, as Si₃N₄'s was at 100 K.", "at_300_k_w_per_m_k": 0.869, "along_x_y_and_z_at_300_k_w_per_m_k": [0.926, 0.757, 0.925], "by_temperature_w_per_m_k": {"100 K": 0.478, "150 K": 0.634, "200 K": 0.742, "250 K": 0.817, "300 K": 0.869, "400 K": 0.935, "500 K": 0.97, "600 K": 0.992}}, "dielectric_response": {"method": "Perturbation theory in r²SCAN+rVV10 by our DFT code, on a shifted 2×2×2 mesh, with the ions' part from the harmonic modes at Γ. One soft mode can dominate that part in a cell.", "known_error": "These weren't themselves checked against measurements. In 356 oxide cells both constants were a median 2% above those of a method in VASP, whose static constant erred by about 25% against measured oxides. That one was 1.6 to 1.8 times too high for five of nine films with much La or Zr, and only 0.4 to 0.6 of the four highest measured constants, those of Nb₂O₅, SrTa₂O₆, LaLuO₃ and a bismuth borate.", "electronic_dielectric_constant": 4.34, "static_dielectric_constant": 16.2, "mean_born_charges_e": {"In": 3.36, "O": -2.1, "Sn": 4.14}}, "run_times": ["r²SCAN+rVV10 relaxation, perturbation theory with a field and Allen–Feldman sums in our DFT code (98 atoms): 611 s on 16 vCPUs (AMD EPYC)."]}